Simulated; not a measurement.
{"material": "amorphous SiO₂/largely crystalline HfO₂ with an oxide layer of 50% Al and 50% Y", "family": "dipole layers between amorphous silica and largely crystalline hafnia", "design": {"dopant": "Y", "codopant": "Al", "share": 50}, "added_cations_1e14_per_cm2": {"Al": 3.63, "Y": 3.63}, "method": "Learned potentials made this structure. NEP89 quenched the two films, and PET-MAD relaxed them, and then, with every mass set to 25 u, melted the middle of the stack at 5000 K, held it at 3200 K for 4.5 ps, cooled it to 1400 K in 9 ps and then to 100 K, and relaxed it. r²SCAN at 500 eV (PAW, Γ point, dipole correction) then relaxed it for up to 12 steps, towards 0.12 eV/Å. Atoms tagged 0 stayed where the potentials put them, and those tagged 2 moved as one body. The undoped stacks' and crystalline oxides' values were calculated beforehand in the DFT code, with the same PAW files. A threshold shift is the vacuum step of a blank, which is the same stack with a layer of HfO₂, less this stack's.", "check_against_measurements": "This method missed its check: for six elements, differences between mean shifts were 0.32 V off, where 0.25 was allowed and predicting no change gives 0.44. That supports a large change's direction, and not its size. The other quantities are unchecked. Measured with Al alone, in other stacks: +40 mV for each 10¹⁴/cm² (Suarez-Segovia et al., IEEE Electron Device Letters), and +0.12 V for 0.56 nm of its oxide (Zheng et al., IEEE Transactions on Electron Devices, 2022). Measured with Y alone, in other stacks: −0.14 V for 0.1 nm of its oxide, and −0.22 V for 0.7 nm (Zheng et al., IEEE Transactions on Electron Devices, 2022).", "limits": "There is no silicon channel, gate metal or fixed charge, and the layer was put at the interface by hand. The potentials have no explicit long-range electrostatics. PET-MAD's energies favour large dipoles more than r²SCAN's do, so it probably exaggerates differences between layers. The slab's free faces can set its gap. The melt's height is fixed by an assumed volume for each oxide, which the added thickness mostly repeats.", "note": "This is one small glass. Its step scatters from glass to glass by 0.6 to 1.2 V, depending on the layer, so only the mean of many is a prediction. A state's shares are as the DFT code divides it among the atoms, and another division would give other shares.", "zero_of_the_shifts": "The blank only adds HfO₂ to HfO₂, which should shift nothing, yet its vacuum step lies 0.26 ± 0.05 V from that of the stack with no layer, for an unknown cause. So the zero of these shifts is unsure by about that much, and those from the blank were mostly more negative than the measured ones. This layer's mean shift is negative from the blank and positive from the stack with no layer, so the calculation doesn't show which way it moves a threshold.", "threshold_shift_of_all_cells_V": {"mean": -0.181, "standard_error": 0.07, "cells": 128, "mean_from_the_stack_with_no_layer": 0.084}, "r2SCAN": {"vacuum_step_hafnia_less_silica_eV": -2.802, "slab_gap_eV": 3.077, "highest_filled_state_shares": {"Si": 0.02, "O": 0.95, "Hf": 0.0, "Al": 0.01, "Y": 0.01}, "lowest_empty_state_shares": {"Si": 0.0, "O": 0.46, "Hf": 0.52, "Al": 0.01, "Y": 0.01}, "threshold_shift_V": 0.961, "largest_force_left_eV_per_angstrom": 0.101, "dopants": {"Al": {"effective_coordination_number": 4.22, "oxygen_bond_angstrom": 1.804, "share_of_its_oxygens_on_Si": 0.41, "share_of_its_oxygens_on_Hf": 0.65}, "Y": {"effective_coordination_number": 4.98, "oxygen_bond_angstrom": 2.253, "share_of_its_oxygens_on_Si": 0.43, "share_of_its_oxygens_on_Hf": 0.67}}, "Si_O_Si_bridges": 40, "oxygens_on_one_Si": 16, "O_O_bonds": 0}, "structure_from_the_learned_potentials": {"cell_angstrom": [10.5, 10.5, 29.0], "elements": "Si O O O O Si Si O O O Si O Si O O Si Si O Si Si O O O O O O O Si O O Si O O O O O O O Si O Si Si O O Si O Si O O O O Si O O O O Si O O O Si O O Si O O Si O O Si Si Si O O O O Hf O O Hf Hf O O O O O Hf O O O O O Hf O O O Hf O O O O O O Hf O O Hf Hf Hf O O O O O Hf O O Hf Hf Hf O O Hf O O Hf O O O O Hf Hf O O Hf O Hf O Hf Hf O Hf Hf O O Al O Y O O Al O O O Y O Al O Al O Y O Y O", "tags": "11111010010010001101010101001101001111001001101010010010000111100101101111211121121112111212112221221111212212122111111222222121212211222212222211111111111111111111", "positions_angstrom": [[6.336, 5.91, 14.019], [10.219, 9.545, 15.906], [1.476, 9.913, 12.419], [9.646, 0.001, 11.288], [7.078, 7.008, 13.091], [1.683, 9.349, 5.958], [9.294, 6.62, 9.691], [3.358, 4.165, 8.553], [4.925, 0.256, 5.715], [7.303, 1.091, 10.706], [9.61, 0.079, 6.142], [5.833, 0.377, 8.182], [2.898, 2.091, 11.422], [0.012, 7.313, 8.834], [5.95, 8.423, 5.386], [5.747, 9.278, 8.452], [7.836, 2.428, 9.982], [1.979, 5.689, 13.381], [7.364, 8.308, 6.23], [9.607, 4.117, 11.417], [2.105, 6.207, 7.801], [0.41, 4.064, 12.363], [8.967, 1.576, 5.964], [1.719, 1.266, 14.404], [4.511, 8.769, 7.506], [5.47, 8.642, 9.888], [7.072, 8.589, 7.813], [4.584, 9.181, 5.912], [6.77, 3.574, 10.261], [3.558, 1.053, 12.457], [1.116, 0.447, 8.263], [3.015, 3.596, 12.04], [8.209, 4.13, 6.654], [3.106, 8.949, 5.234], [8.804, 7.476, 10.99], [3.262, 9.625, 14.282], [9.287, 2.724, 10.696], [7.254, 3.011, 16.378], [8.014, 2.541, 6.886], [8.266, 6.064, 8.554], [8.127, 0.273, 11.807], [0.682, 6.831, 7.429], [0.907, 7.991, 6.351], [10.222, 6.837, 15.663], [2.522, 0.242, 13.451], [1.533, 2.036, 8.248], [6.086, 9.582, 16.422], [8.243, 2.182, 8.458], [1.879, 5.363, 10.545], [2.145, 10.183, 7.269], [6.48, 2.259, 6.478], [0.733, 0.207, 11.204], [10.131, 0.107, 7.699], [10.202, 5.732, 6.773], [8.34, 4.439, 12.376], [7.892, 6.78, 6.061], [8.597, 5.654, 7.004], [3.987, 2.076, 7.288], [8.492, 9.428, 5.822], [9.833, 5.242, 10.319], [1.866, 4.722, 12.043], [3.926, 6.477, 9.45], [6.563, 0.123, 15.302], [5.31, 1.259, 6.919], [0.48, 10.253, 5.264], [3.532, 1.995, 9.941], [3.064, 2.584, 8.486], [1.221, 10.264, 9.723], [4.172, 7.468, 11.834], [2.675, 5.5, 9.121], [4.96, 7.181, 10.476], [8.072, 8.052, 12.347], [1.809, 9.67, 17.315], [1.303, 1.733, 11.333], [2.039, 9.317, 21.952], [8.725, 0.248, 17.965], [8.537, 10.028, 14.908], [9.191, 1.466, 15.632], [9.038, 9.317, 21.95], [4.345, 6.71, 16.664], [2.149, 6.392, 19.561], [3.789, 8.991, 23.764], [1.924, 4.196, 19.162], [1.391, 8.242, 19.343], [0.269, 0.239, 20.056], [2.035, 1.344, 21.75], [0.183, 4.36, 18.128], [0.018, 5.52, 19.992], [3.934, 5.511, 20.182], [5.538, 4.066, 21.95], [9.796, 2.546, 18.178], [9.039, 4.069, 21.954], [5.472, 6.872, 19.65], [7.177, 8.035, 19.539], [3.788, 1.298, 23.705], [0.287, 6.55, 23.715], [3.79, 10.43, 22.234], [8.836, 5.414, 17.818], [7.289, 6.549, 23.71], [2.039, 4.069, 21.949], [9.388, 8.134, 18.39], [7.374, 2.291, 18.932], [3.915, 10.461, 20.03], [5.662, 0.988, 19.53], [0.291, 3.739, 23.764], [7.131, 5.406, 20.044], [5.538, 7.845, 23.34], [0.287, 10.432, 22.235], [1.174, 5.417, 15.301], [7.287, 3.739, 23.766], [9.804, 4.376, 15.414], [0.288, 8.993, 23.764], [9.036, 1.345, 21.754], [1.542, 3.778, 16.56], [3.098, 3.256, 17.933], [8.247, 0.985, 13.282], [7.42, 0.075, 20.18], [9.045, 1.266, 19.696], [8.744, 6.594, 19.594], [9.038, 7.845, 23.341], [9.04, 6.596, 21.756], [3.79, 6.549, 23.712], [5.538, 2.594, 23.34], [5.536, 1.344, 21.754], [0.288, 1.299, 23.707], [2.053, 10.206, 19.222], [7.286, 8.99, 23.765], [4.85, 8.611, 16.292], [5.536, 6.592, 21.757], [7.537, 8.75, 16.549], [9.038, 2.594, 23.34], [2.037, 7.846, 23.344], [2.49, 6.891, 15.734], [4.254, 4.604, 16.98], [0.289, 5.184, 22.241], [5.539, 9.316, 21.948], [3.789, 5.183, 22.239], [7.289, 1.298, 23.711], [0.524, 8.148, 17.17], [7.289, 5.181, 22.238], [2.037, 6.596, 21.759], [2.038, 2.594, 23.336], [7.29, 10.432, 22.237], [3.788, 3.74, 23.764], [6.066, 10.234, 17.965], [7.866, 9.197, 18.304], [2.195, 1.48, 18.088], [6.353, 4.121, 17.973], [4.808, 2.631, 18.807], [3.76, 7.364, 18.585], [8.329, 1.869, 17.164], [8.999, 8.624, 13.557], [1.11, 6.172, 17.693], [6.205, 6.195, 10.728], [3.326, 7.65, 13.657], [7.284, 9.39, 11.895], [6.687, 4.75, 11.52], [6.011, 4.571, 13.17], [8.859, 5.764, 16.021], [4.988, 6.489, 14.69], [8.142, 3.115, 14.364], [7.359, 5.501, 15.225], [0.854, 0.968, 16.254], [6.008, 6.292, 17.828]]}, "structure_after_r2SCAN": {"cell_angstrom": [10.5, 10.5, 29.0], "elements": "Si O O O O Si Si O O O Si O Si O O Si Si O Si Si O O O O O O O Si O O Si O O O O O O O Si O Si Si O O Si O Si O O O O Si O O O O Si O O O Si O O Si O O Si O O Si Si Si O O O O Hf O O Hf Hf O O O O O Hf O O O O O Hf O O O Hf O O O O O O Hf O O Hf Hf Hf O O O O O Hf O O Hf Hf Hf O O Hf O O Hf O O O O Hf Hf O O Hf O Hf O Hf Hf O Hf Hf O O Al O Y O O Al O O O Y O Al O Al O Y O Y O", "tags": "11111010010010001101010101001101001111001001101010010010000111100101101111211121121112111212112221221111212212122111111222222121212211222212222211111111111111111111", "positions_angstrom": [[6.43, 5.816, 14.036], [10.395, 9.455, 15.863], [1.665, 9.854, 12.398], [9.778, -0.116, 11.35], [7.149, 6.922, 13.107], [1.683, 9.349, 5.958], [9.332, 6.553, 9.674], [3.358, 4.165, 8.553], [4.925, 0.256, 5.715], [7.429, 0.94, 10.654], [9.61, 0.079, 6.142], [5.833, 0.377, 8.182], [2.978, 2.08, 11.415], [0.012, 7.313, 8.834], [5.95, 8.423, 5.386], [5.747, 9.278, 8.452], [7.883, 2.34, 9.997], [2.067, 5.654, 13.37], [7.364, 8.308, 6.23], [9.674, 4.062, 11.366], [2.105, 6.207, 7.801], [0.474, 4.04, 12.327], [8.967, 1.576, 5.964], [1.832, 1.233, 14.366], [4.511, 8.769, 7.506], [5.503, 8.604, 9.885], [7.072, 8.589, 7.813], [4.584, 9.181, 5.912], [6.798, 3.444, 10.357], [3.691, 1.074, 12.446], [1.116, 0.447, 8.263], [3.082, 3.596, 12.006], [8.209, 4.13, 6.654], [3.106, 8.949, 5.234], [8.884, 7.335, 11.029], [3.441, 9.641, 14.282], [9.34, 2.635, 10.718], [7.42, 2.913, 16.314], [8.014, 2.541, 6.886], [8.266, 6.064, 8.554], [8.24, 0.166, 11.795], [0.682, 6.831, 7.429], [0.907, 7.991, 6.351], [10.354, 6.745, 15.631], [2.679, 0.229, 13.43], [1.533, 2.036, 8.248], [6.25, 9.478, 16.378], [8.243, 2.182, 8.458], [1.893, 5.388, 10.552], [2.145, 10.183, 7.269], [6.48, 2.259, 6.478], [0.853, 0.146, 11.216], [10.131, 0.107, 7.699], [10.202, 5.732, 6.773], [8.434, 4.425, 12.342], [7.892, 6.78, 6.061], [8.597, 5.654, 7.004], [3.987, 2.076, 7.288], [8.492, 9.428, 5.822], [9.882, 5.127, 10.202], [1.924, 4.711, 12.022], [3.943, 6.462, 9.449], [6.729, 0.039, 15.281], [5.31, 1.259, 6.919], [0.48, 10.253, 5.264], [3.566, 1.982, 9.922], [3.064, 2.584, 8.486], [1.278, 10.25, 9.712], [4.233, 7.428, 11.842], [2.675, 5.5, 9.121], [4.998, 7.139, 10.465], [8.164, 7.944, 12.366], [2.011, 9.578, 17.262], [1.387, 1.683, 11.382], [2.232, 9.234, 21.894], [8.896, 0.147, 17.905], [8.693, 9.949, 14.876], [9.355, 1.379, 15.593], [9.231, 9.234, 21.892], [4.469, 6.621, 16.632], [2.326, 6.295, 19.509], [3.983, 8.908, 23.706], [2.113, 4.097, 19.106], [1.579, 8.141, 19.293], [0.456, 0.133, 20.004], [2.228, 1.261, 21.692], [0.35, 4.26, 18.088], [0.195, 5.402, 19.956], [4.125, 5.42, 20.125], [5.731, 3.982, 21.892], [9.976, 2.441, 18.129], [9.232, 3.986, 21.896], [5.659, 6.788, 19.59], [7.369, 7.946, 19.48], [3.981, 1.215, 23.646], [0.48, 6.467, 23.657], [3.983, 10.347, 22.176], [8.993, 5.309, 17.783], [7.482, 6.466, 23.652], [2.233, 3.986, 21.891], [9.584, 8.028, 18.326], [7.551, 2.191, 18.855], [4.104, 10.371, 19.981], [5.847, 0.897, 19.464], [0.484, 3.656, 23.706], [7.312, 5.333, 19.996], [5.731, 7.762, 23.282], [0.481, 10.349, 22.177], [1.294, 5.332, 15.262], [7.48, 3.656, 23.708], [9.943, 4.303, 15.394], [0.481, 8.91, 23.705], [9.229, 1.262, 21.696], [1.697, 3.685, 16.514], [3.259, 3.154, 17.864], [8.349, 0.908, 13.258], [7.608, -0.004, 20.132], [9.239, 1.16, 19.63], [8.938, 6.505, 19.531], [9.231, 7.762, 23.283], [9.233, 6.513, 21.698], [3.983, 6.466, 23.654], [5.731, 2.51, 23.282], [5.729, 1.261, 21.696], [0.481, 1.216, 23.649], [2.246, 10.108, 19.166], [7.48, 8.907, 23.707], [5.019, 8.504, 16.23], [5.729, 6.509, 21.699], [7.702, 8.643, 16.496], [9.232, 2.511, 23.282], [2.231, 7.763, 23.286], [2.568, 6.871, 15.747], [4.408, 4.527, 16.936], [0.482, 5.101, 22.183], [5.732, 9.232, 21.89], [3.982, 5.1, 22.181], [7.482, 1.215, 23.653], [0.739, 8.051, 17.081], [7.482, 5.098, 22.18], [2.23, 6.513, 21.701], [2.232, 2.511, 23.278], [7.483, 10.349, 22.179], [3.981, 3.657, 23.706], [6.238, 10.116, 17.925], [8.068, 9.083, 18.232], [2.354, 1.384, 18.065], [6.513, 4.031, 17.901], [4.983, 2.523, 18.722], [3.933, 7.295, 18.553], [8.487, 1.78, 17.118], [9.112, 8.508, 13.562], [1.251, 6.062, 17.664], [6.222, 6.121, 10.734], [3.411, 7.659, 13.656], [7.392, 9.289, 11.919], [6.748, 4.695, 11.533], [6.135, 4.461, 13.203], [8.991, 5.683, 15.992], [5.053, 6.377, 14.662], [8.282, 3.018, 14.298], [7.465, 5.437, 15.243], [1.015, 0.876, 16.227], [6.158, 6.209, 17.77]]}, "run_times": ["melt and quench of 2 cells with the learned potential PET-MAD, 64 runs (164 atoms): 1,967 to 5,320 s each on 4 vCPUs (AMD EPYC, Intel Xeon).", "r²SCAN relaxation, 128 runs (164 atoms): 101 to 835 s each on 16 vCPUs (AMD EPYC, Intel Xeon).", "HSE06 single point, 4 runs (164 atoms): 487 to 615 s each on 16 vCPUs (AMD EPYC)."]}